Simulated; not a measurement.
{"formula": "GaSAt", "space_group": "P2_1/c", "property": "electric field gradients and quadrupole couplings", "method": {"name": "r²SCAN+rVV10", "program": "dft", "known_error": "In our tests on 74 crystals, 83 quadrupole couplings of various elements lay typically 10% from the measured ones, and within 25% four times in five, though small ones can be far off."}, "notes": ["The gradients are for atoms at rest. Vzz is the tensor's principal value of largest size. A coupling is the size of eQVzz/h, for the isotope's tabulated quadrupole moment Q (Stone, IAEA, INDC(NDS)-0833, 2021).", "Spin–orbit coupling is left out, which can move the gradients at and beside At. In our tests it moved some heavy elements' by next to nothing, and Bi's in Bi₂Se₃ by over half.", "We haven't compared a gradient at At with measurement, so the known error doesn't cover it.", "The remaining notes are on the crystal's structure and ground state.", "Nearly all the compounds of At from which the hull is built are copies of like elements' compounds, so a missing competing phase is likelier than usual.", "Spin–orbit coupling, left out unless a result names it, is strong in At. In our r²SCAN tests it raised four astatides' formation energies by 0.2 eV per At atom, lowered KAtF₄'s by as much, and narrowed the astatides' gaps by up to 0.9 eV.", "The gap in r²SCAN+rVV10 is typically 20 to 30% too narrow, by our tests.", "With spin–orbit coupling a gap in r²SCAN+rVV10 is usually too narrow, so it needn't be nearer the real one than the gap without."], "structure": {"cell": {"a": 8.004, "b": 6.658, "c": 7.179, "beta": 109.52}, "sites": [["Ga", "4e", 0.0574, 0.196, 0.1394], ["S", "4e", 0.1118, 0.649, 0.6948], ["At", "4e", 0.353, 0.1078, 0.6999]], "relaxed_in": "r²SCAN+rVV10", "starting_structure": "a guess, made by putting other elements into another crystal's structure, with its cell estimated from like compounds, by learned potentials and a fit to DFT's volumes"}, "values": {"sites": {"Ga": {"Vzz_1e21_V_per_m2": 3.18, "asymmetry": 0.65, "Vzz_axis": "at 88° to its shortest bond (to S)", "isotope": "69Ga", "quadrupole_coupling_size_MHz": 13.2, "highest_NQR_line_MHz": 7.04}, "S": {"Vzz_1e21_V_per_m2": -8.75, "asymmetry": 0.31, "isotope": "33S", "quadrupole_coupling_size_MHz": 14.7, "highest_NQR_line_MHz": 7.46}, "At": {"Vzz_1e21_V_per_m2": 157, "asymmetry": 0.12}}}, "ground_state": {"method": "r²SCAN+rVV10", "program": "dft", "energy_above_hull_meV_per_atom": 21, "magnetic_order": "none"}, "notes_on_the_results": {"notes": ["By Löwdin's projections, Ga's p orbital along the axis of Vzz holds 0.53 electrons, and the two across it 0.58 each on average. These counts move charge from anions to cations, so they compare only between sites with like neighbours, and to about 0.03 electron. In our tests an imbalance of under 0.2 electron followed the gradient poorly."]}, "run_times": {"this_property": ["r²SCAN+rVV10 single point with electric field gradients (12 atoms, 120 k-points): 19 s on 16 vCPUs (Intel Xeon).", "r²SCAN+rVV10 single point (12 atoms, 120 k-points): 12 s on 16 vCPUs (AMD EPYC).", "Together these used 8.3 vCPU-minutes."]}}